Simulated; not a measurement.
{"formula": "GaVO4", "space_group": "C2/m", "property": "Seebeck coefficient against doping and temperature", "of": {"carriers": "electrons"}, "method": {"name": "Boltzmann equation at a constant relaxation time, on HSE06's bands with spin–orbit coupling, as our own script fitted them to its levels and r²SCAN's", "program": "The DFT code and BoltzTraP2 26.3.1", "known_error": "In our only tests with gaps over 1 eV in r²SCAN, on three oxides and TiCoSb, whose gaps reach 2.2 eV, it fell short of all 14 measured coefficients, typically by a third."}, "notes": ["BoltzTraP2 interpolated the bands from 346 k-points that symmetry leaves distinct, and misses further points near the edges by about 1 meV.", "Each mass is that of one parabolic band with as many electrons and the same conductivity or Seebeck coefficient.", "While one sign of carrier conducts, the coefficient depends on how the relaxation time changes with energy, and not on its length. The second set of values has scattering in proportion to the density of states, which in doped crystals missed measurements by more, nearly always falling short, and sometimes had the wrong sign.", "Doping only moves the Fermi level in the static crystal's bands, which is crude at 10²¹ per cm³. Phonon drag and polarons are left out, and whether the crystal can be so doped or so heated isn't calculated.", "The remaining notes are on the crystal's structure and ground state.", "In our tests on thirteen oxides of pentavalent V, the gap in r²SCAN was from 13% narrower than the measured one to 30% wider, and more often wider."], "caution": "Some of these results are doubtful; see the notes after them.", "values": {"net_doping_per_cm3": [1e+18, 1e+19, 1e+20, 1e+21], "seebeck_coefficient_microvolt_per_K": {"300 K": [-790, -592, -394, -199], "600 K": [-835, -637, -438, -238], "900 K": [-852, -654, -455, -255]}, "seebeck_coefficient_with_scattering_by_density_of_states_microvolt_per_K": {"300 K": [-751, -553, -358, -184], "600 K": [-827, -629, -431, -234], "900 K": [-849, -650, -452, -252]}, "seebeck_coefficient_by_axis_microvolt_per_K": {"best conducting": {"300 K": [-793, -595, -397, -202], "600 K": [-836, -638, -439, -239], "900 K": [-852, -654, -455, -254]}, "second": {"300 K": [-723, -525, -328, -140], "600 K": [-794, -596, -398, -210], "900 K": [-866, -668, -470, -278]}, "third": {"300 K": [-793, -594, -396, -197], "600 K": [-845, -646, -447, -240], "900 K": [-842, -644, -445, -242]}}, "conductivity_over_relaxation_time_1e18_per_ohm_m_s": {"300 K": [0.013, 0.13, 1.2, 12], "600 K": [0.01, 0.1, 1.0, 10], "900 K": [0.0086, 0.086, 0.86, 8.3]}, "conductivity_over_relaxation_time_by_axis_1e18_per_ohm_m_s": {"best conducting": {"300 K": [0.035, 0.35, 3.5, 34], "600 K": [0.03, 0.3, 3.0, 29], "900 K": [0.024, 0.24, 2.4, 24]}, "second": {"300 K": [0.0019, 0.019, 0.18, 1.4], "600 K": [0.001, 0.01, 0.098, 0.89], "900 K": [0.00076, 0.0076, 0.076, 0.74]}, "third": {"300 K": [0.00088, 0.0088, 0.087, 0.84], "600 K": [0.00076, 0.0076, 0.075, 0.72], "900 K": [0.00063, 0.0063, 0.063, 0.58]}}, "fermi_level_above_the_conduction_band_bottom_eV": {"300 K": [-0.17, -0.12, -0.06, 0.01], "600 K": [-0.4, -0.28, -0.16, -0.04], "900 K": [-0.64, -0.46, -0.28, -0.1]}, "conductivity_mass_in_electron_masses": {"300 K": [2.2, 2.2, 2.3, 2.3], "600 K": [2.7, 2.7, 2.7, 2.8], "900 K": [3.3, 3.3, 3.3, 3.4]}, "seebeck_mass_in_electron_masses": {"300 K": [9.9, 9.9, 9.9, 9.5], "600 K": [7.0, 7.0, 7.0, 6.6], "900 K": [5.4, 5.4, 5.3, 5.1]}, "highest_power_factor_over_relaxation_time_1e10_W_per_m_K2_s": {"300 K": 48, "600 K": 57, "900 K": 54}, "doping_at_that_power_factor_per_cm3": {"300 K": 1e+21, "600 K": 1e+21, "900 K": 1e+21}, "seebeck_coefficient_at_that_power_factor_microvolt_per_K": {"300 K": -199, "600 K": -238, "900 K": -255}, "gap_of_these_bands_eV": 3.71}, "structure": {"cell": {"a": 12.028, "b": 3.615, "c": 6.548, "beta": 107.58}, "sites": [["Ga", "4i", 0.1991, 0, 0.3076], ["V", "4i", 0.0996, 0, 0.7348], ["O", "4i", 0.0488, 0, 0.3491], ["O", "4i", 0.1366, 0, 0.9978], ["O", "4i", 0.2557, 0, 0.6515], ["O", "4i", 0.3712, 0, 0.3046]], "relaxed_in": "r²SCAN", "starting_structure": "a calculated one from the Alexandria database"}, "ground_state": {"method": "r²SCAN", "program": "dft", "energy_above_hull_meV_per_atom": 24, "magnetic_order": "none"}, "notes_on_the_results": {"notes": ["The bands are r²SCAN's, corrected by a fit to HSE06's own levels at 44 k-points. Near the edges the fit misses a point that is left out of it by about 4 meV, on average.", "The bands have a gap of 3.71 eV, against a gap of 2.57 eV in r²SCAN with spin–orbit coupling.", "Within 0.3 eV of their bottom, the conduction bands have minima at a point near k = (0.94, 0.32, −0.33) (2 valleys), at the zone-boundary point k = (1, 0, 0) (one valley, 0.04 eV higher) and at a point near k = (0.99, 0.36, −0.5) (2 valleys, 0.17 eV higher). Here k is in the reciprocal axes of the conventional cell. Valleys with a barrier of under 15 meV between them count as one.", "The values without an axis are for grains of all orientations side by side. In so low a symmetry the axes are the conductivity's principal ones, which are found anew at each doping and temperature. It can conduct under 5% as well along the second and along the third as it does at best, so the coefficient there is of little use.", "The highest power factor is sought among the dopings of 10¹⁷ to 10²¹ per cm³ that give the coefficient the carriers' own sign, and leave the Fermi level within 0.5 eV of the gap. At 300, 600 and 900 K it is still rising at one of those limits.", "The remaining notes are on the crystal's structure and ground state.", "The crystal lies 24 meV per atom above another structure of this formula, one built by analogy with a form of InVO₄, in space group Cmcm."]}, "run_times": {"this_property": ["r²SCAN+SOC single point with band energies, 6 runs (12 atoms, 80 k-points): from 8 s (bands at 13 k-points) to 21 s (bands at 100 k-points) on 16 vCPUs (AMD EPYC), summing to 94 s.", "Gaussian-process model of a hybrid's correction to the bands, 3 runs: 2 to 3 s each on 4 vCPUs (Intel Xeon), summing to 7 s.", "HSE06+SOC single point with band energies, 2 runs (12 atoms, 36 k-points, light settings): 56 s (bands at 13 k-points) and 59 s (bands at 18 k-points) on 16 vCPUs (AMD EPYC).", "BoltzTraP2, band interpolation and Boltzmann transport (12 atoms, 12 bands, 346 irreducible k-points): 6 s on 4 vCPUs (Intel Xeon).", "BoltzTraP2, band interpolation and search for valleys (12 atoms, 12 bands, 346 irreducible k-points): 4 s on 4 vCPUs (Intel Xeon).", "Together these used 57 vCPU-minutes."]}}